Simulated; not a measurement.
{"formula": "PtS2", "space_group": "P-3m1", "property": "point defect", "of": {"defect": "O on S's site"}, "method": {"name": "r²SCAN+rVV10 supercell at one k-point, searched from several starting structures in PBEsol, corrected for its size, and set against HSE06's band edges", "program": "VASP 6.6.1, with our DFT code for the band edges and the permittivity, and pydefect 0.10.1 for the correction", "known_error": "This sort of defect wasn't checked systematically, but donors' levels deeper than 0.1 eV were 0.4 eV from measured ones on average, and anion vacancies' 0.6 eV; formation energies were 0.5 eV off for Schottky and Frenkel pairs, nearly all in halides, and a like calculation of neutral oxygen vacancies was 0.8 eV off."}, "notes": ["Charges from +2 to −2 were calculated, in a supercell of 54 atoms whose images lie 10.7 Å apart. There, at one mean-value k-point, away from Γ, VASP relaxed 14 defect structures with PBEsol, and then, with r²SCAN+rVV10, the best at each charge that the defect held. A relaxation stops, often at its first step in the second functional, once it is predicted to gain under 4 meV more in the first or 8 meV in the second, and that gain is counted. One that runs out of steps may have up to 50 meV left. The size correction (after Kumagai and Oba) uses a static permittivity of 9.9 to 19.4 by axis.", "O₂ is taken as no richer than at 1000 K and 1 bar, and all else is at 0 K."], "caution": "Some of these results are doubtful; see the notes after them.", "values": {"host_band_gap_eV": 1.22, "stable_charges": [0], "transition_levels": [], "formation_energy_with_fermi_level_at_valence_band_top_eV": {"0": 1.26, "-1": 2.67, "-2": 4.27}, "formation_energy_with_fermi_level_in_mid_gap_eV": 1.26, "growth_for_these_energies": {"favours_the_defect": "most", "chemical_potentials_from_elements_at_0_K_eV": {"O": -1.45, "S": -0.3}, "in_equilibrium_with": ["solid PtS from the Materials Project", "solid SO₃ from the Materials Project"]}}, "structure": {"cell": {"a": 3.552, "c": 5.127}, "sites": [["Pt", "1a", 0, 0, 0], ["S", "2d", "1/3", "2/3", 0.2391]], "relaxed_in": "r²SCAN+rVV10", "starting_structure": "a measured one from the Crystallography Open Database"}, "ground_state": {"method": "r²SCAN+rVV10", "program": "our DFT code", "energy_above_hull_meV_per_atom": 0, "magnetic_order": "none"}, "notes_on_the_results": {"notes": ["Aligned by the mean electrostatic potential, HSE06's valence-band top lies 0.21 eV below r²SCAN+rVV10's, and its conduction-band bottom 0.24 eV above r²SCAN+rVV10's, whose gap is 0.77 eV with the supercell's settings. These values leave out spin–orbit coupling, which widens the ground state's gap by 0.05 eV. Unless it is said below, a deep level stays put while those edges move, so its depth changes by that edge's shift.", "The defect is neutral at every Fermi level, with no level in the gap. No negative state was found to be stable in the gap (though the crossing (0/−1) lies only 0.19 eV inside the conduction band).", "At a charge of 0, it has 3 Pt at 2.17 Å, where S had 3 Pt at 2.39 Å, and lies 0.4 Å off the site.", "These numbers aren't settled, and are only for information. With the Fermi level at the valence-band top, the formation energy came out at 4.19 eV at a charge of +2.", "At a charge of −1 and −2, where it isn't stable, the last carriers may be the band's own, which only so small a cell holds near the defect. An electron that might trap itself beside it wasn't sought. Only the nearest neighbours are listed, so longer bonds may be left out.", "The remaining notes are on the crystal's structure and ground state.", "At its size, the gap in r²SCAN+rVV10 is typically 20 to 40% too narrow, by our tests, and can be under half the real one."]}, "run_times": {"this_property": ["Our DFT code, r²SCAN single point, 2 runs (3 atoms): 2 s (240 k-points) and 7 s (864 k-points) on 4 vCPUs (Intel Xeon).", "Our DFT code, r²SCAN single point with band energies, 4 runs (3 atoms): from 2 s (384 k-points, bands at 4 k-points) to 11 s (450 k-points, bands at 232 k-points) on 4 vCPUs, summing to 23 s.", "Our DFT code, HSE06 single point with band energies (3 atoms, 288 k-points, bands at 3 k-points): 16 s on 16 vCPUs (AMD EPYC).", "Our DFT code, HSE06 single point (3 atoms, 288 k-points): 7 s on 16 vCPUs (AMD EPYC).", "Our DFT code, r²SCAN DFPT Γ-point phonons, permittivity and Born charges with their ground state (3 atoms, 450 k-points, 576-point k-mesh for the field's response in a reduced basis): 79 s on 4 vCPUs (AMD EPYC).", "pydefect, finite-size charge corrections, 15 runs: 2 to 3 s each on 4 vCPUs, summing to 39 s.", "Its runs, timed or not, include those on the perfect crystal, and any on an element, but not those behind its hull of competing phases."]}}